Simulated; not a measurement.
{"formula": "Sc3Ni6Ga2", "space_group": "Im-3m", "property": "relaxed structure and formation energy", "method": {"name": "r²SCAN", "program": "dft", "known_error": "On alloys and other crystals with few anions or none in our tests, it missed measured formation enthalpies by 0.05 eV per atom and volumes by 1.5% on average. Its competing phases and elements may have used any of our builds. Put on one zero, their energies agreed within 0.13 meV per atom in nine of ten, but about one magnetic run in fifty ended in another state."}, "notes": ["A learned potential took the relaxation's first steps, and DFT finished it. No distortion of lower symmetry was looked for, except any that an order of spins or orbitals brings, so the crystal may be unstable against one.", "The hull is built from a list of measured and predicted phases of these elements, in the same method. Most of those were relaxed by a learned potential and then loosely by DFT, which in a few left the potential's cell as it was.", "In our tests the cohesive energies of 22 transition metals missed by 0.4 eV per atom on average, and a compound carries its elements' errors in proportion.", "The states at the Fermi level are averaged over about 0.1 eV.", "The formation energy is relative to hcp Sc (ferromagnetic in r²SCAN, unlike the real metal; the moments lower that metal by about 40 meV per Sc atom), ferromagnetic fcc Ni and α-Ga.", "Our list of phases has no other structure of this formula, so none was compared."], "structure": {"cell": {"a": 8.538}, "sites": [["Sc", "12e", 0.2894, 0, 0], ["Ni", "24h", 0, 0.3418, 0.3418], ["Ga", "8c", 0.25, 0.25, 0.25]], "relaxed_in": "r²SCAN", "before_relaxation": {"source": "a calculated one from the Alexandria database", "space_group": "Im-3m", "cell": {"a": 8.613}, "sites": [["Sc", "12e", 0.2865, 0, 0], ["Ni", "24h", 0, 0.3431, 0.3431], ["Ga", "8c", 0.25, 0.25, 0.25]]}}, "values": {"formation_energy_eV_per_atom": -0.573, "energy_above_hull_meV_per_atom": 0, "cohesive_energy_eV_per_atom": 4.73, "band_gap_eV": 0.0, "states_at_fermi_level_per_eV_per_atom": 0.57, "unenhanced_sommerfeld_coefficient_mJ_per_K2_per_mol_of_atoms": 1.34, "density_g_per_cm3": 6.68, "volume_Å3_per_atom": 14.15, "magnetic_order": "none", "dimensions_of_bonding": 3, "is_polar": false, "nearest_neighbours_Å": {"Ni–Ga": 2.41, "Sc–Ni": 2.62}, "neighbours": {"Sc": "8 Ni (4 at 2.62 and 4 at 2.95 Å), 4 Ga at 3.04 Å and 5 Sc (4 at 3.49 and 1 at 3.60 Å)", "Ni": "2 Ga at 2.41 Å, 6 Ni (4 at 2.47 and 2 at 2.70 Å) and 4 Sc (2 at 2.62 and 2 at 2.95 Å)", "Ga": "6 Ni at 2.41 Å and 6 Sc at 3.04 Å [icosahedron]"}, "lowest_mixture_of_other_formulas": [{"formula": "Sc6Ni13Ga4", "space_group": "Im-3m", "share_of_atoms": 0.836, "formation_energy_eV_per_atom": -0.562, "structure_is_by_analogy": true}, {"formula": "Sc2Ni3Ga", "space_group": "P6_3/mmc", "share_of_atoms": 0.109, "formation_energy_eV_per_atom": -0.602, "structure_is_from": "OQMD"}, {"formula": "ScNiGa", "space_group": "Pnma", "share_of_atoms": 0.054, "formation_energy_eV_per_atom": -0.68, "structure_is_by_analogy": true}], "energy_above_that_mixture_meV_per_atom": -1}, "notes_on_the_results": {"notes": ["The relaxed crystal is itself among the listed phases, one built by analogy with a form of Y₃Ni₆Ga₂.", "No lower state came from starting with parallel or opposed spins."]}, "run_times": {"relaxation_and_ground_state": ["The learned potential PET-OMat, first guess at the structure, which DFT may not use (22 atoms): 12 s on 4 vCPUs (AMD EPYC).", "r²SCAN single point, 7 runs (22 atoms): from 11 s (5×5×5 k-mesh, light settings) to 35 s (7×7×7 k-mesh) on 4 vCPUs (Intel Xeon), summing to 2.5 min.", "r²SCAN single point, 5 runs (spin-polarised, light settings): from 11 s to 31 s (both of those: 22 atoms, 5×5×5 k-mesh) on 16 vCPUs (AMD EPYC), summing to 1.7 min.", "r²SCAN relaxation (22 atoms, 5×5×5 k-mesh, 6 steps): 22 s on 16 vCPUs (Intel Xeon).", "r²SCAN single point with band energies (22 atoms, 6×6×6 k-mesh, bands at 47 k-points): 15 s on 16 vCPUs (Intel Xeon).", "Together these used 47 vCPU-minutes."]}}